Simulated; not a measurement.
{"formula": "Ca0.75Ce0.25Rh2", "space_group": "Fd-3m", "property": "random alloy", "of": {"alloy": "Ca1-xCexRh2", "x": 0.25}, "method": {"name": "r²SCAN on a special quasirandom cell of 48 atoms, at 0 K and without the entropy of mixing", "program": "The DFT code, and icet 4.0 for the arrangement", "known_error": "We have no test on such alloys, and in our tests on eight alloys of two metals, the mixing energy missed the measured or fitted one by 17 meV per atom on average, and by 48 in Cu–Au."}, "notes": ["The cell holds only 4 Ce atoms, so it is a rough stand-in for a random alloy.", "The distances are means over each shared site's 16 nearest atoms.", "The formation energy is relative to fcc Ca, fcc Ce and fcc Rh.", "r²SCAN leaves the 4f electron of trivalent Ce at the Fermi level, which can make an insulator a metal. A partly filled 4f shell has several states in r²SCAN, and a calculation can end in one that is up to 0.1 eV per atom above the lowest."], "caution": "Some of these results are doubtful; see the notes after them.", "values": {"mixing_energy_meV_per_atom": -21.6, "interaction_parameter_eV_per_shared_site": -0.345, "formation_energy_eV_per_atom": -0.54, "net_spin_moment_μB_per_atom": 0.0, "density_g_per_cm3": 8.5, "volume_Å3_per_atom": 17.65, "volume_above_vegards_law_percent": -0.2, "mean_nearest_neighbour_distances_Å": {"Ca–Ca": 3.22, "Ca–Ce": 3.29, "Ca–Rh": 3.12, "Ce–Ce": 3.35, "Ce–Rh": 3.09}}, "structure": {"origin_choice": 2, "cell": {"a": 7.51}, "sites": [[{"Ca": 0.75, "Ce": 0.25}, "8a", 0.125, 0.125, 0.125], ["Rh", "16d", 0.5, 0.5, 0.5]], "relaxed_in": "r²SCAN", "starting_structure": "one between the relaxed CaRh2 and CeRh2, both begun in the structure of CaRh2, which is a calculated one from the Materials Project"}, "ground_state": {"method": "r²SCAN", "program": "dft", "energy_above_hull_meV_per_atom": 0}, "notes_on_the_results": {"notes": ["Those differ slightly, which adds to the error of any difference between the runs, and can by itself fail a check.", "By a learned potential, CeRh2 would distort in this structure and gain 4 meV per atom. Its energy and volume leave that out, while the alloy's cell was free to distort, so the mixing energy may be too low, and the departure from Vegard's law may be the distortion's.", "Among measured and predicted phases the hull is of Ca3CeRh8 (R3m), and lies 21 meV per atom below the end members in this structure, from which the mixing energy is taken. The alloy lies below that hull.", "The mixing energy takes the end members on the cell's own k-points, and would be −21.6 meV per atom with them on their usual meshes. In our tests on small cells of metals, the k-points left errors of up to 4 meV per atom in the mixing energy.", "The cell's spins were started in the ferromagnetic order that was found for CeRh2. No other start was tried, so a lower state may exist, and a real alloy's spins may be disordered. The mixing energy is taken from each end member's own lowest state, which for CaRh2 has no moments.", "The cell ended with next to no moment.", "The structure is the supercell's average, in CaRh2's symmetry, and the atoms lie up to 0.08 Å from its sites. A learned potential took the relaxation's first steps, and DFT finished it.", "Another structure of this formula, one from Alexandria in space group R3m, lies 1 meV per atom above the crystal, which counts as a tie, and has nearly the same volume."]}, "run_times": {"this_property": ["r²SCAN single point, 12 runs: from 5 s (6 atoms, 7×7×7 k-mesh, light settings) to 30 s (12 atoms, 256 k-points, spin-polarised, light settings) on 4 vCPUs, summing to 2.3 min.", "r²SCAN relaxation, 2 runs (6 atoms, 7×7×7 k-mesh, spin-polarised, 4 steps): 9 to 12 s each on 4 vCPUs (AMD EPYC).", "r²SCAN single point with band energies (6 atoms, 432 k-points, bands at 83 k-points): 8 s on 4 vCPUs (AMD EPYC).", "The learned potential PET-MAD, first guess at the structure, which DFT may not use (6 atoms): 15 s on 4 vCPUs (Intel Xeon).", "r²SCAN single point, 10 runs (6 atoms): from 5 s (7×7×7 k-mesh, light settings) to 21 s (1,024 k-points, spin-polarised) on 4 vCPUs (Intel Xeon), summing to 2.1 min.", "r²SCAN single point (48 atoms, 5×5×5 k-mesh): 3.2 min on 16 vCPUs (Intel Xeon).", "r²SCAN relaxation, 2 runs (6 atoms, spin-polarised, 5 steps): 13 s (5×5×5 k-mesh) and 19 s (7×7×7 k-mesh) on 4 vCPUs (Intel Xeon).", "r²SCAN relaxation, 2 runs (48 atoms, 60 k-points, spin-polarised, 4 steps): 4.0 to 11 min each on 16 vCPUs.", "r²SCAN single point, 3 runs (spin-polarised, light settings): from 1.7 min (6 atoms, 7×7×7 k-mesh) to 2.9 min (12 atoms, 256 k-points) on 4 vCPUs (Intel Xeon), summing to 6.3 min.", "r²SCAN single point, 4 runs (spin-polarised): from 27 s (12 atoms, 216 k-points, light settings) to 2.0 min (24 atoms, 108 k-points, light settings) on 16 vCPUs, summing to 5.3 min.", "r²SCAN relaxation, 2 runs (12 atoms, 512 k-points, spin-polarised, 5 steps): 2.4 to 5.3 min each on 16 vCPUs.", "r²SCAN single point with band energies (6 atoms, 1,024 k-points, bands at 72 k-points, spin-polarised): 26 s on 4 vCPUs (Intel Xeon).", "The learned potential PET-OMat, relaxations of the shaken end members, with the choice of their supercell (48 atoms): 38 s on 4 vCPUs (Intel Xeon).", "icet and the learned potential PET-OMat, search for a special quasirandom structure, and its relaxation to start DFT from (48 atoms): 29 s on 4 vCPUs (Intel Xeon).", "Together these used 9.3 vCPU-hours.", "Its runs, timed or not, include those on its pure end members."]}}